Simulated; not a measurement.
{"formula": "ZnMnSi2O6", "space_group": "C2/c", "property": "dielectric response", "method": {"name": "r²SCAN+U (U = 1.7 eV on Mn) finite displacements for the vibrations and the Born charges, by forces and Berry phases, and HSE06 perturbation theory for the electronic permittivity, at 0 K, in its magnetic order", "program": "dft", "known_error": "In our tests of this method on magnetic insulators in which HSE06 gave a value, most of them with a U, the electronic permittivity was typically 5% from the measured one (12 crystals, whose mean errors reached 10%), and the static one typically 7% (15, many measured at room temperature, whose mean errors reached 21%)."}, "notes": ["Perturbation theory here doesn't take r²SCAN with spin, so the electronic permittivity is HSE06's, on the same structure.", "The indices and the reflectance, at normal incidence, hold well below the gap and above the vibrations, and the polarisability is by Clausius and Mossotti's relation. A single permittivity is a mean over directions, and the single index and the reflectance follow from the mean electronic permittivity. The principal indices are listed lowest first, and the birefringence is their spread.", "Tensors have x along a and y in the plane of a and b, and a Born tensor is that of the atom at its site's listed position, with a row for each direction of the field. An element's sites are numbered in the structure's order.", "The listed frequencies are harmonic, at Γ and transverse, with each degenerate set given once. Stability away from Γ wasn't calculated.", "The remaining notes are on the crystal's structure and ground state.", "In our tests on oxides of divalent Mn or Ni, the gap in r²SCAN with a U was mostly too narrow, by up to 1.8 eV.", "r²SCAN+U can choose the wrong magnetic order, or give one to a crystal that really has none."], "values": {"static_permittivity": 7.41, "electronic_permittivity": 2.92, "ionic_permittivity": 4.49, "refractive_index": 1.71, "principal_refractive_indices": [1.692, 1.699, 1.737], "birefringence": 0.044, "reflectance_below_the_gap": 0.069, "electronic_polarisability_Å3_per_formula_unit": 10.8, "static_permittivity_tensor": [[7.71, 0, -0.3], [0, 8.3, 0], [-0.3, 0, 6.23]], "electronic_permittivity_tensor": [[2.87, 0, 0.02], [0, 2.89, 0], [0.02, 0, 3.01]], "born_charges_e": [{"site": "Zn", "mean": 2.05, "tensor": [[1.91, 0, 0.09], [0, 1.99, 0], [0.08, 0, 2.26]]}, {"site": "Mn", "mean": 2.36, "tensor": [[2.14, 0, -0.12], [0, 2.44, 0], [-0.14, 0, 2.5]]}, {"site": "Si", "mean": 3.36, "tensor": [[3.43, 0.37, 0.07], [-0.02, 3.14, 0.24], [0.09, 0.26, 3.5]]}, {"site": "O1", "mean": -1.79, "tensor": [[-1.55, -0.6, -0.12], [-0.56, -2.08, -0.36], [-0.14, -0.27, -1.75]]}, {"site": "O2", "mean": -1.9, "tensor": [[-2.3, 0.06, -0.29], [0.13, -1.59, 0.01], [-0.28, -0.02, -1.82]]}, {"site": "O3", "mean": -1.87, "tensor": [[-1.6, 0.27, 0.35], [0.26, -1.68, -0.72], [0.36, -0.76, -2.31]]}], "infrared_active_frequencies_cm-1": [103, 131, 155, 169, 206, 231, 234, 273, 285, 305, 343, 350, 408, 417, 473, 479, 484, 526, 556, 615, 767, 846, 895, 975, 997, 1000, 1047], "permittivity_that_each_adds": [0.06, 0.02, 0.7, 0.01, 0.8, 0.22, 0.55, 0.07, 0.2, 0.01, 0.03, 0.07, 0.15, 0.03, 0.15, 0.45, 0.0, 0.05, 0.1, 0.09, 0.01, 0.09, 0.26, 0.05, 0.2, 0.06, 0.07], "other_optical_frequencies_cm-1": [105, 118, 122, 127, 130, 153, 156, 222, 233, 249, 249, 294, 296, 344, 355, 387, 429, 449, 513, 520, 530, 551, 650, 771, 852, 937, 964, 981, 1001, 1053], "highest_polar_longitudinal_frequency_cm-1": 1118}, "structure": {"cell": {"a": 9.823, "b": 9.398, "c": 5.355, "beta": 110.96}, "sites": [["Zn", "4e", 0, 0.236, 0.25], ["Mn", "4e", 0, 0.8941, 0.25], ["Si", "8f", 0.1958, 0.4172, 0.7186], ["O", "8f", 0.1177, 0.266, 0.6167], ["O", "8f", 0.1265, 0.0867, 0.1627], ["O", "8f", 0.1451, 0.4756, 0.9599]], "relaxed_in": "r²SCAN+U (U = 1.7 eV on Mn)", "starting_structure": "a calculated one from the Materials Project"}, "ground_state": {"method": "r²SCAN+U", "program": "dft", "energy_above_hull_meV_per_atom": 11, "magnetic_order": "antiferromagnetic"}, "notes_on_the_results": {"notes": ["Of the 4.49 that the ions add to the mean permittivity, 0.80 comes from the vibration at 206 cm⁻¹ (kinetic energy 36% Mn, 35% O, 17% Zn and 12% Si), 0.70 from that at 155 cm⁻¹ (54% O, 22% Mn, 13% Si and 11% Zn) and 0.55 from that at 234 cm⁻¹ (68% O and 22% Mn). The polar vibrations' mean frequency, weighted by what each adds and taken over inverse squares, is 248 cm⁻¹. That leaves out those under 155 cm⁻¹, which together add only 0.08.", "The lowest optical vibration's kinetic energy is 70% O and 11% Zn, and the highest one's 87% O and 13% Si.", "The structure's symmetry forbids piezoelectricity.", "For comparison, the crystal was relaxed again and calculated wholly in PBEsol, with a U of 3.9 eV on Mn. Its volume there is 0.5% larger. Its gap on the k-mesh is then 2.74 eV. That gives a mean electronic permittivity of 3.23 and a static one of 7.98, with the lowest vibration at 100 cm⁻¹. That relaxation, and any run in PBEsol with phonons or Berry phases, count in this record's times, but not in its values."]}, "run_times": {"this_property": ["r²SCAN+U finite-difference Γ-point phonons with their ground state (40 atoms, 45 k-points, spin-polarised): 12 min on 16 vCPUs (AMD EPYC).", "r²SCAN+U single point with Berry-phase polarisation, 31 runs (40 atoms, 54 k-points, spin-polarised): 17 to 62 s each on 16 vCPUs (AMD EPYC), summing to 24 min.", "HSE06 single point (40 atoms, 12 k-points, spin-polarised): 41 s on 16 vCPUs (AMD EPYC).", "HSE06 DFPT permittivity and Born charges with their ground state (40 atoms, 12 k-points, further k-points of its own for the field's response, spin-polarised): 7.4 min on 32 vCPUs (AMD EPYC).", "PBEsol+U single point, 2 runs (40 atoms, spin-polarised): 21 s (20 k-points) and 68 s (84 k-points) on 4 vCPUs (Intel Xeon).", "PBEsol+U relaxation (40 atoms, 20 k-points, spin-polarised, 6 steps): 1.8 min on 4 vCPUs (AMD EPYC 7R43).", "PBEsol+U single point with band energies, 2 runs (40 atoms, 84 k-points, spin-polarised): 25 s (bands at 11 k-points) and 30 s (bands at 66 k-points) on 16 vCPUs.", "PBEsol+U DFPT Γ-point phonons, permittivity and Born charges with their ground state (40 atoms, 45 k-points, further k-points of its own for the field's response, spin-polarised): 4.2 min on 16 vCPUs (AMD EPYC).", "Together these used 15 vCPU-hours."]}}